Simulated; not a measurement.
{"step": "Ru(Me-amd)2(CO)2* + H* → Ru(Me-amd)(CO)2* + HMe-amd*", "abbreviations": {"HMe-amd": "N,N'-dimethylacetamidine, C4H10N2", "Me-amd": "N,N'-dimethylacetamidinate, C4H9N2"}, "face": "CsCl-type RuSi(110)", "about": "Part of a network of reactions for the thermal atomic layer deposition of RuSi on itself. The slab was cut from the crystal at rev-vdW-DF2's lattice (a = 2.931 Å), and is 6.3 Å thick, with its lowest 50% of atoms held and Ru and Si outermost. In rev-vdW-DF2 it had the lowest surface energy of 8 endings of 5 low-index faces that aren't polar, each in its smallest cell, at chemical potentials midway between those of the film's equilibria with its two neighbouring solids. In rev-vdW-DF2's tests of this slab with Cl, CO and an adatom, a finer k-mesh than the energies' moved an energy of adsorption by up to 0.03 eV (1.5%), a wider cell (where the site was the same) by 0.02 eV (1.1%), and more held layers by 0.04 eV (2.2%), where the percentages are of those energies' mean size. The film is taken to be this form of the crystal, though it may grow in another, or be amorphous.", "method": "Plane-wave PAW DFT in our DFT code. rev-vdW-DF2 made the structures and vibrations, from starts that learned potentials proposed, and r²SCAN+rVV10, optB88-vdW and RPBE are single points on those structures. optB88-vdW is close kin to rev-vdW-DF2, so their agreement shows little, and RPBE has no dispersion, so it binds large fragments too weakly. A star marks what is adsorbed. Each fragment is alone in its cell on a clean face, where a film that grows is crowded and rough. Energies are electronic, with no zero-point energy unless they say so. The slab is Ru56Si56, with its lowest 56 atoms held, in a cell of 1.70 nm² by 27.5 Å, with a dipole correction. Its k-mesh is 2×2 shifted for structures and 3×3 for energies, which are extrapolated from a Gaussian smearing of 0.2 eV. Each energy had a search for lower electronic states. rev-vdW-DF2's also tested for a magnet, and the other methods have spin only where it found one. Wavenumbers are with the slab held still, so by the reduced mass the stretch of a bond to one of its atoms is too low, by up to about half where that atom is much the lighter. Reactants and products are each at their lowest found, and apart, from runs that aren't among those timed here. For a metal complex that any cycle doses, a whole silane, H2, O2, O3 and N2O, that is only among the forms in which it lands from the gas. Atoms count as bonded within 1.22 times the sum of their covalent radii plus 0.1 Å, and hollows of different stacking aren't told apart.", "search": "The learned potential PET-MAD began 64 scans, and refined the lowest. Another learned potential climbed from 32 copies of the lowest tops. A second search began from a low pose of Ru(Me-amd)2(CO)2* that DFT had relaxed. DFT tried 2 of the lowest paths, and a lower one may exist. Moves between sites and conformers are taken to be faster than the step. One calculator jumped between all these structures, which is the likely cause of any warning on its trajectory's energy.", "known_errors": ["Against 15 barriers of small molecules on Ru, Rh, Ir and NiAl, derived from measurements (three are those of functionals that match molecular beams, one of them RPBE), the mean absolute error was 0.41 eV (46% of the mean size) in rev-vdW-DF2, 0.50 (55%) in r²SCAN+rVV10, 0.35 (39%) in optB88-vdW and 0.16 (18%) in RPBE. On average rev-vdW-DF2 put the 7 from the gas 0.56 eV (77%) too low, the 5 splittings on the surface 0.29 eV (31%) too low and the 3 recombinations 0.28 eV (22%) too high. In rev-vdW-DF2, 29 differences between them of over 0.2 eV (0.87 on average) were 58% off, and 86% had the right sign. So rev-vdW-DF2 missed our pass mark (0.2 eV and 25%, with differences under 50% off and 85% right in sign). RPBE met it. Trends between faces are barely tested. No measured case had a halogen, a precursor or a large ligand, or was on Mo or a silicide.", "In all 26 whole reactions that were checked against tabulated enthalpies (of metal halides, carbonyls and RuO₄), all four methods put the way from the gaseous precursor to the film too far uphill, by a mean 1.6 to 1.9 eV a molecule (47% to 57% of the mean size). Their spread doesn't show this error, and how it's shared among the steps is unknown.", "A random 162 steps were searched again on PET-MAD alone, about three times as hard and from another seed. In rev-vdW-DF2 its top was over 0.1 eV lower (about 14% of a typical barrier) in 24, and that much higher in 11. Only 10 of the lower ones were converged saddles that lead to the products, and those were at most 0.5 eV lower.", "As a test of the program alone, VASP made r²SCAN+rVV10 single points on the same structures for 1099 steps of smaller fragments without spin. Its barriers differed from our DFT code's by a mean 0.004 eV (0.6% of their mean size), and by at most 0.03."], "outcome": "The top is a saddle that was converged on DFT's forces, with a negative curvature along its mode. DFT relaxations from its two sides gave the structures before and after it. Those could stop at 0.05 eV/Å, so either may be a shelf and no true minimum. It's the highest point of a path of several stages, not all of which DFT followed.", "top_above_the_reactants_eV": {"rev-vdW-DF2": 0.72, "r²SCAN+rVV10": 0.82, "optB88-vdW": 0.66, "RPBE": -0.1, "range": "0.92 eV, 160% of their mean size (0.16 eV without RPBE)"}, "reaction_energy_eV": {"rev-vdW-DF2": -2.32, "r²SCAN+rVV10": -2.48, "optB88-vdW": -2.18, "RPBE": -2.22, "range": "0.30 eV, 13% of their mean size (0.30 eV without RPBE)", "signs": "agree"}, "rates": {"about": "By transition-state theory, at kT/h over the highest in free energy of the top and the two sides, with no tunnelling, diffusion or count of equivalent paths. Where two fragments meet, a constant is per site, and is to be multiplied by both coverages. The adsorbate's atoms vibrate harmonically on a rigid slab, with imaginary modes and those under 50 cm⁻¹ raised to that, which understates the entropy of what is loosely bound.", "°C": [200, 300, 400], "forward": {"rev-vdW-DF2_zero_point_change_to_the_top_eV": -0.11, "rev-vdW-DF2_prefactor_over_the_top_at_300_°C_per_s": "9.3e+13", "log10_rate_constant_per_s": {"rev-vdW-DF2": [7.5, 8.7, 9.5], "r²SCAN+rVV10": [6.4, 7.7, 8.7], "optB88-vdW": [8.1, 9.2, 9.9], "RPBE": [13.0, 13.1, 13.1], "range": [6.6, 5.4, 4.4], "range_without_RPBE": [1.7, 1.5, 1.2]}}, "backward": {"rev-vdW-DF2_zero_point_change_to_the_top_eV": -0.26, "rev-vdW-DF2_prefactor_over_the_top_at_300_°C_per_s": "3.3e+14", "log10_rate_constant_per_s": {"rev-vdW-DF2": [-15.2, -9.9, -6.2], "r²SCAN+rVV10": [-18.1, -12.3, -8.2], "optB88-vdW": [-13.1, -8.2, -4.7], "RPBE": [-8.7, -4.7, -1.8], "range": [9.4, 7.6, 6.4], "range_without_RPBE": [5.0, 4.1, 3.5]}}}, "in_rev-vdW-DF2": {"apart": {"Ru(Me-amd)2(CO)2*": "Ru to 1 Ru; N to 1 Ru; C to 1 Ru", "H*": "H to 1 Ru", "Ru(Me-amd)(CO)2*": "Ru to 2 Ru and 2 Si; N to 1 Ru (×2); C to 1 Ru", "HMe-amd*": "N to 1 Ru"}, "along_the_path": {"before": {"eV_against_the_top_on_the_structures_mesh": -0.25, "parting_Ru1–N27_Å": 2.08, "forming_N21–H36_Å": 2.68, "bonded": "H to 1 Ru"}, "top": {"eV_against_the_top_on_the_structures_mesh": 0.0, "parting_Ru1–N27_Å": 2.09, "forming_N21–H36_Å": 1.57, "bonded": "H to 1 Ru"}, "after": {"eV_against_the_top_on_the_structures_mesh": -0.61, "parting_Ru1–N27_Å": 2.1, "forming_N21–H36_Å": 1.05, "bonded": "no bond to the slab"}}, "at_the_top": {"bonds_to_the_slab_Å": {"H36–Ru(s)": [1.83]}, "own_bonds_Å": {"Ru1–N6": 2.09, "C2–N6": 1.44, "N6–C7": 1.33, "C7–C8": 1.49, "Ru1–N12": 2.13, "C7–N12": 1.34, "N12–C13": 1.42, "C13–H14": 1.14, "Ru1–N21": 2.21, "C17–N21": 1.46, "N21–C22": 1.39, "C22–C23": 1.48, "Ru1–N27": 2.09, "C22–N27": 1.31, "N27–C28": 1.45, "Ru1–C32": 1.86, "C32–O33": 1.16, "Ru1–C34": 1.87, "C34–O35": 1.16}, "bader_charge_e": 0.24, "bader_charges_e": {"Ru1": 1.2, "C2": 0.38, "N6": -1.13, "C7": 1.02, "C8": -0.01, "N12": -1.13, "C13": 0.38, "C17": 0.32, "N21": -0.98, "C22": 0.98, "C23": -0.01, "N27": -1.14, "C28": 0.36, "C32": 0.92, "O33": -1.12, "C34": 0.9, "O35": -1.12}, "work_function_eV": {"clean": 5.13, "with_it": 4.47}, "d_band_centre_of_the_bonded_atoms_when_clean_eV": -1.32, "largest_move_of_a_slab_atom_Å": 0.09, "wavenumbers_cm-1": "753i 21 26 34 42 46 61 64 69 74 84 90 95 106 116 122 134 146 160 162 169 176 194 217 221 233 246 252 290 320 330 362 386 410 477 505 508 531 545 551 557 573 586 602 613 628 751 795 800 859 933 942 989 993 1040 1041 1074 1083 1085 1091 1105 1113 1135 1137 1169 1218 1307 1309 1334 1336 1350 1380 1384 1393 1397 1401 1403 1417 1420 1428 1433 1435 1441 1446 1448 1471 1536 1587 1940 2006 2433 2778 2887 2889 2905 2910 2917 2948 2956 2970 2975 2984 2999 3003 3006 3022 3028 3042", "structure_Å": "Ru1 0.00 0.00 4.82; C2 2.64 1.97 4.71; H3 3.16 1.75 5.66; H4 2.01 2.85 4.86; H5 3.40 2.23 3.95; N6 1.83 0.86 4.27; C7 2.26 -0.21 3.62; C8 3.68 -0.48 3.25; H9 4.23 0.44 3.00; H10 3.75 -1.17 2.39; H11 4.21 -0.96 4.10; N12 1.25 -1.08 3.47; C13 1.41 -2.44 3.10; H14 1.37 -2.57 1.96; H15 0.57 -3.05 3.47; H16 2.37 -2.90 3.41; C17 -1.67 2.29 3.26; H18 -2.48 2.52 2.54; H19 -0.78 2.85 2.94; H20 -1.98 2.65 4.25; N21 -1.34 0.86 3.28; C22 -2.33 -0.04 3.65; C23 -3.75 0.02 3.23; H24 -3.90 -0.65 2.35; H25 -4.05 1.03 2.91; H26 -4.42 -0.33 4.03; N27 -1.81 -0.96 4.42; C28 -2.54 -2.10 4.94; H29 -1.83 -2.88 5.24; H30 -3.21 -2.52 4.17; H31 -3.14 -1.82 5.82; C32 0.71 -1.01 6.20; O33 1.08 -1.68 7.08; C34 -0.69 1.20 6.08; O35 -1.03 1.94 6.90; H36 -1.07 0.62 1.75; Ru(s) -1.04 0.60 -0.08"}}, "notes": ["Ru(Me-amd)2(CO)2* is taken as it lands from the gas, with no full bond from its Ru to the slab. A form with one may be much lower, and may be the one in which it lands on another face.", "Whatever has over nine atoms other than H is in a wider cell than the rest. Each energy is taken against its own cell's clean slab.", "In RPBE the top lies below the reactants or the products, so the barrier is only the rise to the higher of those."], "run_times": ["a search for a fragment's poses with the learned potential PET-MAD (147 atoms): 1,871 s on 16 vCPUs (AMD EPYC).", "a search for a step's saddles with the learned potential PET-MAD, 2 runs (148 atoms): 7,084 to 9,817 s each on 16 vCPUs (AMD EPYC, Intel Xeon).", "rev-vdW-DF2 search for a saddle and its ends in our DFT code, with the learned potential PET-MAD choosing the steps, 2 runs (148 atoms): 13,122 to 15,784 s each on 16 vCPUs (Intel Xeon).", "rev-vdW-DF2 relaxation of a slab in our DFT code (112 atoms): 51 s on 16 vCPUs (AMD EPYC).", "rev-vdW-DF2 single point on a slab in our DFT code, with a search for lower electronic states, 3 runs (112 to 148 atoms): 35 to 690 s each on 16 vCPUs (AMD EPYC).", "r²SCAN+rVV10 single point on a slab in our DFT code, with a search for lower electronic states, 2 runs (112 to 148 atoms): 280 to 485 s each on 16 vCPUs (AMD EPYC, Intel Xeon).", "optB88-vdW single point on a slab in our DFT code, with a search for lower electronic states, 2 runs (112 to 148 atoms): 97 to 395 s each on 16 vCPUs (AMD EPYC, Intel Xeon).", "RPBE single point on a slab in our DFT code, with a search for lower electronic states, 2 runs (112 to 148 atoms): 56 to 76 s each on 16 vCPUs (AMD EPYC).", "searches for saddles and their ends with a learned potential, and not DFT (148 atoms): 41 s on one shared H100.", "rev-vdW-DF2 force constants of an adsorbate by finite differences in our DFT code, 6 runs (148 atoms): 1,139 to 4,744 s each on 16 vCPUs (AMD EPYC, Intel Xeon)."]}